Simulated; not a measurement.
{"formula": "MgSc2Se4", "space_group": "Fd-3m", "property": "point defect", "of": {"defect": "N on Se's site"}, "method": {"name": "r²SCAN supercell at one k-point, searched from several starting structures in PBEsol, corrected for its size, and set against HSE06's band edges", "program": "VASP 6.6.1, with our DFT code for the band edges and the permittivity, and pydefect 0.10.1 for the correction", "known_error": "Twenty-four acceptors' levels were 0.26 eV from measured ones on average, and mostly too deep; formation energies were 0.5 eV off for Schottky and Frenkel pairs, nearly all in halides, and a like calculation of neutral oxygen vacancies was 0.8 eV off."}, "notes": ["Charges from +1 to −1 were calculated, in a supercell of 56 atoms whose images lie 11.2 Å apart. There, at one mean-value k-point, away from Γ, VASP relaxed ten defect structures with PBEsol, and then, with r²SCAN, the best at each charge that the defect held. A relaxation stops, often at its first step in the second functional, once it is predicted to gain under 4 meV more in the first or 8 meV in the second, and that gain is counted. One that runs out of steps may have up to 50 meV left. The size correction (after Kumagai and Oba) uses a static permittivity of 14.6.", "N₂ is taken as no richer than at 1000 K and 1 bar, and all else is at 0 K.", "Only the nearest neighbours are listed, so longer bonds may be left out.", "The remaining notes are on the crystal's structure and ground state.", "The gap in r²SCAN is typically 20 to 30% too narrow, by our tests."], "caution": "The crystal's structure or ground state is in some doubt; see the notes after the results.", "structure": {"origin_choice": 2, "cell": {"a": 11.176}, "sites": [["Mg", "8a", 0.125, 0.125, 0.125], ["Sc", "16d", 0.5, 0.5, 0.5], ["Se", "32e", 0.2575, 0.2575, 0.2575]], "relaxed_in": "r²SCAN", "starting_structure": "a calculated one from the Materials Project"}, "values": {"host_band_gap_eV": 2.03, "stable_charges": [0, -1], "transition_levels": [{"charges": "0/-1", "above_valence_band_eV": 0.06, "below_conduction_band_eV": 1.98, "kind": "shallow acceptor"}], "formation_energy_with_fermi_level_at_valence_band_top_eV": {"+1": 2.69, "0": 2.58, "-1": 2.64}, "formation_energy_with_fermi_level_in_mid_gap_eV": 1.62, "growth_for_these_energies": {"favours_the_defect": "most", "chemical_potentials_from_elements_at_0_K_eV": {"N": -1.03, "Se": -1.08}, "in_equilibrium_with": ["N₂ gas at 1000 K and 1 bar", "solid MgSe from the Materials Project", "solid ScN from the Materials Project"]}}, "ground_state": {"method": "r²SCAN", "program": "our DFT code", "energy_above_hull_meV_per_atom": 0, "magnetic_order": "none"}, "notes_on_the_results": {"notes": ["Aligned by the mean electrostatic potential, HSE06's valence-band top lies 0.25 eV below r²SCAN's, and its conduction-band bottom 0.24 eV above r²SCAN's, whose gap is 1.54 eV with the supercell's settings. Unless it is said below, a deep level stays put while those edges move, so its depth changes by that edge's shift.", "The level (0/−1) is shallow: no deeper state of its hole was found by a search that began in PBEsol, and a hydrogen-like model with a calculated band mass of 0.89 free-electron masses binds it by roughly 0.057 eV. No positive state was found to be stable in the gap (though the crossing (+1/−1) lies only 0.02 eV inside the valence band).", "At a charge of −1, it has 3 Sc at 2.13 Å and 1 Mg at 2.15 Å, where Se had 1 Mg at 2.57 Å and 3 Sc at 2.71 Å, and lies 0.3 Å off the site, and one Mg atom has moved 0.7 Å towards the defect's site.", "At a charge of +1 it or the atoms near it can rearrange, but the best such structure that was found misses being stable by 0.11 eV where it comes nearest: it has 1 Se at 1.92 Å and 2 Sc at 2.01 Å, where Se had 1 Mg at 2.57 Å and 3 Sc at 2.71 Å (of which 1 Mg is now 6.04 Å away and 1 Sc is now 3.97 Å away), and lies 2.1 Å off the site, and one Mg atom has moved 1.8 Å away from the defect's site.", "The remaining notes are on the crystal's structure and ground state.", "Learned potentials relaxed some other structures of this formula and put them higher, and DFT didn't calculate them, so one may still be lower."]}, "run_times": {"this_property": ["Our DFT code, r²SCAN single point (14 atoms, 3×3×3 k-mesh): 5 s on 4 vCPUs (AMD EPYC 9R45).", "Our DFT code, HSE06 single point (14 atoms, 3×3×3 k-mesh): 29 s on 16 vCPUs (AMD EPYC).", "Our DFT code, r²SCAN single point with band energies (14 atoms, 4×4×4 k-mesh, bands at 4 k-points): 10 s on 4 vCPUs (AMD EPYC).", "Our DFT code, r²SCAN DFPT Γ-point phonons, permittivity and Born charges with their ground state (14 atoms, 4×4×4 k-mesh, further k-points of its own for the field's response): 1.8 min on 4 vCPUs (AMD EPYC 9R45).", "pydefect, finite-size charge corrections, 11 runs: 2 to 4 s each on 4 vCPUs (AMD EPYC), summing to 29 s.", "Its runs, timed or not, include those on the perfect crystal, and any on an element, but not those behind its hull of competing phases."]}}